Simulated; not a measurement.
{"formula": "C7H5ClN4", "space_group": "P-1", "property": "refractive index and optical absorption", "method": {"name": "r²SCAN+rVV10 by independent particles, moved to HSE06's gap, without excitons, local fields, phonons or spin–orbit coupling", "program": "dft", "known_error": "In our tests on three crystals of molecules or rare-gas atoms the refractive index was 6 to 9% too high, partly because their relaxed cells are denser than the measured ones."}, "notes": ["Local fields, which are strong in a molecule or a molecular ion, would lower the index most along its bonds, and can halve the birefringence.", "The onsets rest on HSE06's gap, which is too narrow in such crystals, and leave out excitons, which lower a real edge and so take back much of that error, or reverse it. In our two tests, that gap lay 0.3 and 0.4 eV above the measured edge of absorption.", "Coordinates of k are in the reciprocal axes of the conventional cell.", "The remaining notes are on the crystal's structure and ground state.", "In a crystal of molecules, the gap in r²SCAN+rVV10 was typically 35 to 45% narrower than by G₀W₀ in our tests."], "values": {"refractive_index_at_long_wavelengths": 1.83, "electronic_permittivity": 3.34, "refractive_index_at_589_nm": 1.88, "refractive_index_at_589_nm_by_polarisation": {"nearly perpendicular to the ac plane": 1.53, "at 10° from a": 1.89, "nearly perpendicular to the ab plane": 2.18}, "birefringence_at_long_wavelengths": 0.57, "birefringence_at_589_nm": 0.649, "abbe_number": 19, "onset_of_direct_absorption_at_1_per_μm_eV": 4.12, "onset_above_band_gap_eV": 0.17, "onset_of_direct_absorption_at_10_per_μm_eV": 4.17, "direct_absorption_at_589_nm_per_μm": 0, "efficiency_of_an_ideal_solar_cell_0.5_μm_thick_by_direct_absorption_percent": 0.0}, "structure": {"cell": {"a": 5.614, "b": 6.177, "c": 11.011, "alpha": 81.87, "beta": 77.72, "gamma": 86.98}, "sites": [["C", "2i", 0.0234, 0.2549, 0.4631], ["C", "2i", 0.1106, 0.2766, 0.3359], ["C", "2i", 0.1164, 0.8088, 0.1544], ["C", "2i", 0.1192, 0.2051, 0.8692], ["C", "2i", 0.1979, 0.2425, 0.5378], ["C", "2i", 0.2716, 0.2246, 0.753], ["C", "2i", 0.3633, 0.2838, 0.2952], ["H", "2i", 0.0115, 0.711, 0.7289], ["H", "2i", 0.1697, 0.7515, 0.4957], ["H", "2i", 0.1696, 0.2024, 0.9585], ["H", "2i", 0.2885, 0.8272, 0.0882], ["H", "2i", 0.4668, 0.2379, 0.7224], ["N", "2i", 0.1132, 0.7972, 0.2758], ["N", "2i", 0.1262, 0.2227, 0.6684], ["N", "2i", 0.4361, 0.2502, 0.493], ["N", "2i", 0.4799, 0.729, 0.6305], ["Cl", "2i", 0.4888, 0.3149, 0.1361]], "relaxed_in": "r²SCAN+rVV10", "starting_structure": "a measured one from the Crystallography Open Database"}, "ground_state": {"method": "r²SCAN+rVV10", "program": "dft", "energy_above_hull_meV_per_atom": 396, "magnetic_order": "none"}, "notes_on_the_results": {"notes": ["Every transition is moved up by 0.84 eV, which makes the least direct gap 4.12 eV, as in HSE06. The band gap in HSE06 is 3.95 eV, and without phonons nothing is absorbed between the two.", "The transition across r²SCAN+rVV10's least direct gap, at a point near k = (0.31, 0.12, 0.21), is weak: its Kane energy 2|p|²/m is 0.38 eV, as a mean over polarisations. The first transition at that point whose mean Kane energy is 1 eV or more lies 0.95 eV higher. But absorption is strong just above that gap, so the transition across the least direct gap doesn't describe the edge.", "Some polarisation reaches 1 per μm at 4.12 eV, and at 4.32 eV all of them do, a spread of 0.20 eV. The first polarisation lies at 23° from a and the last at 16° from c, 86° apart.", "Up to 11 eV, the mean ε₂, smoothed by 0.1 eV, has peaks of 7.3 at 4.9 eV, 2.9 at 7.0 eV, 2.2 at 7.9 eV and 1.7 at 9.2 eV.", "The remaining notes are on the crystal's structure and ground state.", "Its volume ends 8% smaller than in the measured structure from which it began. The calculation leaves out thermal and zero-point expansion."]}, "run_times": {"this_property": ["HSE06 single point with band energies (34 atoms, 18 k-points, bands at 9 k-points): 20 s on 16 vCPUs (AMD EPYC).", "r²SCAN+rVV10 single point with independent-particle optics (34 atoms, 60 k-points, 147 bands, k·p interpolation between the k-points): 21 s on 16 vCPUs (AMD EPYC).", "r²SCAN+rVV10 single point with independent-particle optics (34 atoms, 60 k-points, 1 k-point for the optics, 50 empty bands): 18 s on 16 vCPUs (AMD EPYC).", "Together these used 16 vCPU-minutes."]}}